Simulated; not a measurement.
{"formula": "Ti3Nb3Sn2", "space_group": "R32", "property": "orbital make-up of the electronic states", "method": {"name": "r²SCAN, with Löwdin's projections of the states", "program": "our DFT code", "known_error": "In our tests on 61 crystals, our DFT code and VASP agreed within 0.05 eV on a centre and 1 point on a share nine times in ten, but another choice of orbitals often changes a share by 10 to 60% of itself, and typically moves a centre by 0.1 eV, or by 0.3 for an early metal's d and 0.7 for a metal's p."}, "notes": ["Our DFT code projects the states on free atoms' orbitals, made orthogonal by Löwdin's method, and our own script averages over energy, so counts and shares are approximate.", "A shell's centre is the mean energy of the middle 80% of its filled states, over all its element's atoms, and its marks are the means around their 10% and 90% points. Its count includes its share of the bonds, so a formally empty shell has one too.", "Energies are from the Fermi level, and states are counted down to −17 eV. A shell may have gaps between its marks, so its centre is a mean and needn't be a level. Weight in a distant band can pull a mark far out, and the centre too.", "Densities of states are of both spins, and are converged to about 5%, except beside narrow peaks and in dips. Those at the Fermi level are averaged over about 0.1 eV, so beside a steep edge they take in its tail.", "The rest of the states lies in shells that aren't named, such as most elements' outer s, or in no orbital, as between the atoms. Most metals' empty p shells aren't projected on, so their neighbours' counts and shares take in part of that weight.", "These states are calculated without spin–orbit coupling, which would split Sn 5p."], "caution": "The crystal's structure or ground state is in some doubt; see the notes after the results.", "values": {"filled_shells": {"Ti 3d": {"electrons_per_atom": 2.9, "centre_eV": -1.4, "lower_mark_eV": -3.5, "upper_mark_eV": -0.2}, "Nb 4d": {"electrons_per_atom": 4.4, "centre_eV": -1.66, "lower_mark_eV": -4.1, "upper_mark_eV": -0.3}, "Sn 5s": {"electrons_per_atom": 1.3, "centre_eV": -8.33, "lower_mark_eV": -9.0, "upper_mark_eV": -5.9}, "Sn 5p": {"electrons_per_atom": 3.1, "centre_eV": -3.13, "lower_mark_eV": -4.6, "upper_mark_eV": -1.1}}, "states_at_the_fermi_level_per_eV_per_atom": 1.26, "mean_states_per_eV_per_atom_in_ranges_from_the_fermi_level": {"−1.5 to 0 eV": 1.13, "−0.3 to 0 eV": 1.22, "0 to 0.3 eV": 1.16, "0 to 1.5 eV": 0.74}, "shares_at_the_fermi_level_percent": {"Ti 3d": 43, "Nb 4d": 42, "Sn 5p": 5, "the rest": 8}, "states_at_the_fermi_level_per_eV_per_atom_of_its_element": {"Ti 3d": 1.46, "Nb 4d": 1.42, "Sn 5s": 0.023, "Sn 5p": 0.27}}, "structure": {"cell": {"a": 7.444, "c": 9.146}, "sites": [["Ti", "9d", 0.7417, 0, 0], ["Nb", "9e", 0.2428, 0, 0.5], ["Sn", "6c", 0, 0, 0.2443]], "relaxed_in": "r²SCAN", "starting_structure": "a calculated one from the Materials Project"}, "ground_state": {"method": "r²SCAN", "program": "our DFT code", "energy_above_hull_meV_per_atom": 44, "magnetic_order": "ferromagnetic"}, "notes_on_the_results": {"notes": ["Within 1.5 eV of the Fermi level the density of states, per eV and atom and averaged over about 0.1 eV, is highest (1.45) at the lower end of that range. Within 1.5 eV of the Fermi level it is lowest (0.45) at +0.80 eV.", "The remaining notes are on the crystal's structure and ground state.", "DFT often gives a metal weak moments that the real one lacks, so this one's may not be real."]}, "run_times": {"this_property": ["Our DFT code, r²SCAN single point with density of states (8 atoms, 7×7×7 k-mesh, 13×13×13 k-mesh for the density of states, spin-polarised): 54 s on 16 vCPUs (AMD EPYC)."]}}